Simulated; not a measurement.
{"formula": "BaLa2PtO5", "space_group": "P4/mbm", "property": "point defect", "of": {"defect": "Pt vacancy"}, "method": {"name": "r²SCAN supercell at one k-point, searched from several starting structures in PBEsol, corrected for its size, and set against HSE06's band edges", "program": "VASP 6.6.1, with our DFT code for the band edges and the permittivity, and pydefect 0.10.1 for the correction", "known_error": "This sort of defect wasn't checked systematically, but donors' levels deeper than 0.1 eV were 0.4 eV from measured ones on average, and anion vacancies' 0.6 eV, and localised holes were up to 0.8 eV too deep; formation energies were 0.5 eV off for Schottky and Frenkel pairs, nearly all in halides, and a like calculation of neutral oxygen vacancies was 0.8 eV off."}, "notes": ["Charges from +2 to −2 were calculated, in a supercell of 72 atoms whose images lie 11.4 Å apart. There, at one mean-value k-point, away from Γ, VASP relaxed 21 defect structures with PBEsol, and then, with r²SCAN, the best at each charge that the defect held. A relaxation stops, often at its first step in the second functional, once it is predicted to gain under 4 meV more in the first or 8 meV in the second, and that gain is counted. One that runs out of steps may have up to 50 meV left. The size correction (after Kumagai and Oba) uses a static permittivity of 27 to 31 by axis.", "In such a compound of Pt, HSE06's gap may be too wide as well as too narrow, and the levels' depths err with it. The edges' error also passes into the formation energies of charged states, and of those with a shallow or localised carrier.", "The remaining notes are on the crystal's structure and ground state.", "In our tests on compounds of Rh, Ir, Pd, Pt or Au with oxygen or a halogen, the gap in r²SCAN was typically 30 to 50% narrower than HSE06's, which may itself be too wide.", "With spin–orbit coupling a gap in r²SCAN is usually too narrow, so it needn't be nearer the real one than the gap without."], "caution": "Some of these results are doubtful; see the notes after them.", "structure": {"cell": {"a": 6.908, "c": 5.945}, "sites": [["Ba", "2a", 0, 0, 0], ["La", "4h", 0.1753, 0.6753, 0.5], ["Pt", "2d", 0, 0.5, 0], ["O", "2b", 0, 0, 0.5], ["O", "8k", 0.3586, 0.8586, 0.2464]], "relaxed_in": "r²SCAN", "starting_structure": "a measured one from the Crystallography Open Database"}, "values": {"host_band_gap_eV": 3.67, "stable_charges": [2, -1, -2], "further_charges_may_be_stable": true, "transition_levels": [{"charges": "+2/-1", "above_valence_band_eV": 0.14, "below_conduction_band_eV": 3.53}, {"charges": "-1/-2", "above_valence_band_eV": 0.56, "below_conduction_band_eV": 3.11, "kind": "hole localised at the defect"}], "formation_energy_with_fermi_level_at_valence_band_top_eV": {"+2": 2.71, "0": 3.04, "-1": 3.14, "-2": 3.7}, "formation_energy_with_fermi_level_in_mid_gap_eV": 0.03, "growth_for_these_energies": {"favours_the_defect": "most", "chemical_potentials_from_elements_at_0_K_eV": {"Pt": -0.84}, "in_equilibrium_with": ["O₂ gas at 1000 K and 1 bar", "solid La₂O₃ from the Materials Project", "solid Ba₅Pt₂O₉ from the Materials Project"]}, "opposite_growth": {"chemical_potentials_from_elements_at_0_K_eV": {"Pt": 0.0}, "in_equilibrium_with": ["elemental Pt"], "adds_to_formation_energy_eV": 0.84}, "unpaired_electrons": {"+2": 0, "-1": 1, "-2": 0}, "capture_of_a_carrier": {"charge_before": -1, "captures": "electron", "zero_phonon_line_eV": 3.11, "relaxation_energy_eV": 0.56, "mean_phonon_energy_meV": 72, "huang_rhys_factor": 7.8, "classical_barrier_to_nonradiative_capture_eV": 2.92, "emission_peak_if_radiative_eV": 2.55, "emission_width_at_300_K_eV": 0.5}}, "ground_state": {"method": "r²SCAN", "program": "our DFT code", "energy_above_hull_meV_per_atom": 0, "magnetic_order": "none"}, "notes_on_the_results": {"notes": ["Aligned by the mean electrostatic potential, HSE06's valence-band top lies 0.78 eV below r²SCAN's, and its conduction-band bottom 0.19 eV above r²SCAN's, whose gap is 2.70 eV with the supercell's settings. These values leave out spin–orbit coupling, which narrows the ground state's gap by 0.14 eV. Unless it is said below, a deep level stays put while those edges move, so its depth changes by that edge's shift.", "The level (+2/−1) is where those two charges cross, but the charge +1 may be stable between them, since its electron might trap itself in so polar a crystal, and no distortion that would trap it was calculated. Whatever that state's energy, the charges +2 and 0 cross 0.16 eV above the valence-band top and 3.51 eV below the conduction-band bottom. At the level (−1/−2) the hole is localised on a single Pt (one with 4 O neighbours). Its energy is taken from the orbital that it empties, in the distorted cell with that orbital filled, since r²SCAN would spread it out, and moves with the valence-band top from r²SCAN to HSE06.", "At a charge of −2, its 4 nearest O (at first 2.01 Å away) move about 0.15 Å outwards. At a charge of +2, its 4 nearest O (at first 2.01 Å away) move about 0.35 Å inwards, and 4 atoms have between them formed 2 O–O bonds of 1.51 Å. At a charge of −1 the defect has the localised hole. 59% of its orbital is on one Pt, with 28% in all on four O nearby. The Pt's 4 bonds to O, of 2.02 Å, shorten by 0.06 Å.", "At a charge of 0 it or the atoms near it can rearrange, but the best such structure that was found misses being stable by 0.04 eV where it comes nearest: its 4 nearest O (at first 2.01 Å away) move by up to 0.1 Å outwards and 0.3 Å inwards, and two O have formed a bond of 1.52 Å.", "At a charge of −1 the defect can capture an electron from the conduction-band bottom, which frees 3.11 eV. The atoms then move, by 2.0 amu^½ Å in mass-weighted distance, and give 0.56 eV to phonons, so the emission peaks at 2.55 eV. Of that relaxation, 0.20 eV is the correction for the cell's size, mostly for the ions' polarisation beyond it. The motion and its forces are only those within the cell. By the forces that set off that motion, the phonons' mean energy is 72 meV, and so the Huang–Rhys factor is 7.8. That makes the band 0.47 eV wide at half its height in the cold, and 0.50 eV at 300 K. The two states' parabolas cross 2.9 eV up, which is the classical barrier to capture without light. Any error in HSE06's gap passes into these energies. Stiff modes rule the phonons' mean energy, so the Huang–Rhys factor is a lower bound. The electron is taken from its band's edge, though by this method it first traps itself in this crystal, by 0.69 eV, which would lower the zero-phonon line by as much. In our tests in GaN, this method's emission peaks were 0.15 to 0.9 eV too low.", "At a charge of +1 at least one starting structure didn't settle, or rearranged the whole cell, and is left out. At a charge of 0 or above, the vacancy's holes can bond the anions around it in many ways. So further starting structures brought those anions together, or moved one towards the empty site. The most promising new structures, if any, were also relaxed in r²SCAN, and count where it finds them clearly lower. A still lower one isn't ruled out. Much of the conduction-band bottom lies on La, whose 4f levels r²SCAN misplaces, so the defect's levels are less sure than usual.", "These further numbers aren't settled. With a calculated band mass of 0.72 free-electron masses, a hydrogen-like model would bind the electron at a charge of +1 by roughly 0.045 eV.", "By this method a hole also traps itself in the perfect crystal, by 0.37 eV, so no more than the rest of its depth binds it to the defect.", "O₂ is taken as no richer than at 1000 K and 1 bar, and all else is at 0 K. With the Fermi level less than 1.82 eV below the conduction-band bottom its energy is below zero, so it would form until it had pushed the Fermi level back."]}, "run_times": {"this_property": ["Our DFT code, r²SCAN single point (18 atoms, 36 k-points): 10 s on 4 vCPUs (AMD EPYC).", "Our DFT code, HSE06 single point with band energies (18 atoms, 36 k-points, bands at 4 k-points): 2.1 min on 16 vCPUs (AMD EPYC).", "Our DFT code, r²SCAN single point with band energies (18 atoms, 5×5×5 k-mesh, bands at 4 k-points): 15 s on 4 vCPUs (AMD EPYC).", "Our DFT code, r²SCAN DFPT Γ-point phonons, permittivity and Born charges with their ground state (18 atoms, 36 k-points, further k-points of its own for the field's response): 43 s on 16 vCPUs (AMD EPYC).", "pydefect, finite-size charge corrections, 20 runs: 2 to 3 s each on 4 vCPUs (AMD EPYC), summing to 51 s.", "Its runs, timed or not, include those on the perfect crystal, and any on an element, but not those behind its hull of competing phases."]}}